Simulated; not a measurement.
{"film": "amorphous In–Ga–Zn oxide (In:Ga:Zn = 2:1:2)", "defect": "one H in an oxygen vacancy", "method": "Plane-wave PAW DFT in VASP 6.6.1, with the potentials In_d, Ga_d_GW, Zn, O and H, at 450 eV, in a periodic amorphous cell of about 72 metal atoms, made self-consistent at the one k-point (¼, ¼, ¼). Each run begins with a rough one in PBEsol, which in a charged cell gives a BRMIX warning, as it starts from neutral atoms. Every run is a single point at a structure that r²SCAN relaxed in our DFT code, in a cell that a learned potential had quenched. A defect's structure is a minimum from a search about one site. It needn't be the lowest there, nor its charge the stable one. The cell has one defect for about 100 O, and a uniform background cancels any charge. Its O are matched to the perfect film's by the least movement, which also names any vacant site, and a distance from the defect is from the nearest of that site and its H. r²SCAN and LAK are meta-GGAs, and HSE06 is a screened hybrid. A hyperfine coupling, as ESR or ENDOR sees it, is between the cell's one unpaired electron and a nucleus, with the atoms at rest, scalar relativity and no spin–orbit coupling. It has an isotropic (Fermi contact) part and a dipolar one, and its principal values include both. The core's polarisation is included for O, and left out for the metals. The nuclear g-factors are 5.586 for ¹H, −0.758 for ¹⁷O, 1.231 for ¹¹⁵In, 1.344 for ⁶⁹Ga and 0.350 for ⁶⁷Zn, from PySCF's table. An atom's spin is that within its own sphere, so the atoms' spins add up to less than one, and H's small sphere holds only about 37% of a neutral H atom's. The spread is the share of the atoms over which the spin lies, by the participation ratio of their spins' sizes. The pattern's standard deviation is that in field of all the ESR lines together, resolved splittings included, from the couplings of all the cell's In, Ga and H, taken as those isotopes, over all directions, at a g of 2 and in a much greater field. It isn't one line's width, and where one nucleus gives most of it, ESR may see separate lines. In, Ga and Zn count as bonded to O within 2.65, 2.35 and 2.5 Å, and to H within 2.45, 2.2 and 2.25, and H to O within 1.3.", "film's_making": "The film is modelled by 7 cubic, periodic and stoichiometric cells of 161 atoms, with no surface and no hydrogen of their own. A learned potential cooled each from a melt, at 10 K/ps from 1,900 to 700 K, at no pressure. 1 more of this film's cells was dropped for beginning to crystallise. r²SCAN relaxed the cells to zero pressure, though a cube keeps a shear stress of about 1 GPa, and aged them: it put a vacancy (neutral, and +2) or a proton at each O, or a hydride beside each metal atom, relaxed, undid that and relaxed again, and kept any form that was over 0.04 eV lower with no O–O or metal–metal bond. A wider search can still find lower ones. A sputtered or ALD film isn't made so, and its structure may differ.", "known_errors": "Such a form is almost never the stable one, and many sites have none. Of about 2,100, 99% lay over the mean of the two neighbouring charges in HSE06, and a neutral H atom by 1.7 to 3.2 eV. In eight small radicals in r²SCAN, each element's largest principal values were on average within 3% of those of PySCF with all electrons. In another, whose spin lies in a p orbital of O, r²SCAN's isotropic part there was 50% too large, and HSE06's 4%. At a Zn with spin in its d shell, the core's term that is left out can exceed the isotropic coupling. In six defects' cells in r²SCAN, four k-points moved the largest isotropic coupling by at most 3%, though in three the gap closed, so a larger cell, which wasn't tried, might not hold the electron so. LAK's and HSE06's values are at r²SCAN's structure, and would differ at their own. No second code has repeated a film.", "lab_check": "Against the largest principal values at ten nuclei, of interstitial Zn in ZnSe, H in CaF₂, muonium in MgO and the radicals ZnH, GaO and InO, HSE06's median miss was 5%, with eight within 30%, which passes our bars of 15% and three quarters. r²SCAN's was 5%, and LAK's 6%. But the only Ga and In among them, in GaO and InO, were 46 and 68% too small in HSE06, 30 and 44% in r²SCAN, and 10 and 12% in LAK. We found no measured coupling of a vacancy, or in a film.", "series": "Hyperfine couplings: single H atoms in oxygen vacancies in amorphous In–Ga–Zn oxide (In:Ga:Zn = 2:1:2)", "cell": {"name": "cell 7, site 71, from a later search", "atoms_with_no_defect": "In28 Ga14 Zn28 O91", "side_Å": 12.69, "film's_density_g/cm³": 6.03}, "charge": "0", "hydrogen_is": "H on metal", "metals_about_the_vacant_site_in_the_perfect_film": "In2Ga", "about_this_form": ["In r²SCAN this form's highest filled level lies over the conduction edge or within 0.3 eV of it, so in a larger cell the band may take its electrons."], "electrons": "one more than O²⁻, OH⁻, H⁻ and H₂ need", "spin's_spread": {"r²SCAN": 0.031, "LAK": 0.029, "HSE06": 0.026}, "atom_with_the_most_spin_in_its_sphere": {"r²SCAN": "In 26", "LAK": "In 26", "HSE06": "In 26"}, "nuclei,_which_are_any_H_and_the_atoms_with_the_most_spin_or_contact_density": [{"nucleus": "¹H of atom 160", "neighbours_(and_how_many_O_each_metal_has)": "Ga at 1.68 Å (4 O), Ga at 1.89 Å (4 O); nearest O at 2.56 and 2.60 Å", "spin_in_s,_p_and_d": {"r²SCAN": "0.024 0.001 0.000", "LAK": "0.023 0.001 0.000", "HSE06": "0.022 0.001 0.000"}, "isotropic_coupling_MHz": {"r²SCAN": 97, "LAK": 93, "HSE06": 86}, "principal_values_MHz": {"r²SCAN": [94, 94, 104], "LAK": [89, 89, 99], "HSE06": [82, 82, 93]}}, {"nucleus": "¹¹⁵In of atom 26", "neighbours": "O at 2.10, 2.14 and 2.17 Å; nearest metal Ga at 2.96 Å", "from_the_defect_Å": 1.73, "in_the_perfect_film": "O at 2.04, 2.05, 2.10 and 2.15 Å; nearest metal Ga at 2.92 Å", "moved_from_there_Å": 0.46, "spin_in_s,_p_and_d": {"r²SCAN": "0.191 0.090 -0.002", "LAK": "0.204 0.098 -0.007", "HSE06": "0.224 0.088 0.001"}, "isotropic_coupling_MHz": {"r²SCAN": 6171, "LAK": 6585, "HSE06": 6476}, "principal_values_MHz": {"r²SCAN": [6081, 6083, 6348], "LAK": [6483, 6486, 6788], "HSE06": [6380, 6384, 6666]}}, {"nucleus": "¹⁷O of atom 109", "neighbours_(and_how_many_O_each_metal_has)": "Zn at 1.98 Å (4 O), In at 2.11 Å (6 O), In at 2.14 Å (3 O)", "from_the_defect_Å": 3.4, "in_the_perfect_film": "Zn at 1.98 Å (4 O), In at 2.05 Å (4 O), In at 2.12 Å (5 O)", "moved_from_there_Å": 0.15, "spin_in_s,_p_and_d": {"r²SCAN": "0.004 0.063 0.000", "LAK": "0.004 0.065 0.000", "HSE06": "0.005 0.067 0.000"}, "isotropic_coupling_MHz": {"r²SCAN": -39.1, "LAK": -38.8, "HSE06": -40.9}, "principal_values_MHz": {"r²SCAN": [-26.4, -27.0, -63.9], "LAK": [-26.8, -27.2, -62.3], "HSE06": [-27.1, -27.6, -68.1]}}, {"nucleus": "¹⁷O of atom 87", "neighbours_(and_how_many_O_each_metal_has)": "Ga at 1.94 Å (4 O), Zn at 2.05 Å (4 O), In at 2.11 Å (6 O)", "from_the_defect_Å": 2.52, "in_the_perfect_film": "Ga at 1.94 Å (5 O), Zn at 2.09 Å (5 O), Zn at 2.13 Å (4 O), In at 2.15 Å (6 O)", "moved_from_there_Å": 0.49, "spin_in_s,_p_and_d": {"r²SCAN": "0.005 0.057 0.000", "LAK": "0.005 0.061 0.000", "HSE06": "0.006 0.055 0.000"}, "isotropic_coupling_MHz": {"r²SCAN": -45.3, "LAK": -48.1, "HSE06": -45.9}, "principal_values_MHz": {"r²SCAN": [-33.9, -34.3, -67.8], "LAK": [-36.7, -37.1, -70.5], "HSE06": [-34.5, -34.9, -68.4]}}, {"nucleus": "⁶⁹Ga of atom 38", "neighbours": "O at 1.84, 1.90, 1.93 and 1.98 Å; H at 1.89 Å; nearest metal Zn at 2.89 Å", "from_the_defect_Å": 1.89, "in_the_perfect_film": "O at 1.79, 1.85, 1.90 and 1.94 Å; nearest metal Zn at 2.84 Å", "moved_from_there_Å": 0.06, "spin_in_s,_p_and_d": {"r²SCAN": "0.002 0.006 0.004", "LAK": "0.002 0.006 0.004", "HSE06": "0.002 0.006 0.004"}, "isotropic_coupling_MHz": {"r²SCAN": 43.5, "LAK": 40.6, "HSE06": 41.4}, "principal_values_MHz": {"r²SCAN": [37.1, 38.4, 54.9], "LAK": [33.9, 35.1, 52.8], "HSE06": [35.3, 36.4, 52.4]}}, {"nucleus": "⁶⁹Ga of atom 37", "neighbours": "O at 1.91, 1.93, 1.94 and 2.08 Å; H at 1.68 Å; nearest metal In at 2.96 Å", "from_the_defect_Å": 1.58, "in_the_perfect_film": "O at 1.90, 1.91, 1.93, 1.94 and 2.04 Å; nearest metal Zn at 3.06 Å", "moved_from_there_Å": 0.51, "spin_in_s,_p_and_d": {"r²SCAN": "-0.005 0.001 0.010", "LAK": "-0.007 -0.001 0.011", "HSE06": "-0.005 0.002 0.011"}, "isotropic_coupling_MHz": {"r²SCAN": -102, "LAK": -132, "HSE06": -96}, "principal_values_MHz": {"r²SCAN": [-89, -109, -110], "LAK": [-117, -140, -140], "HSE06": [-82, -103, -104]}}, {"nucleus": "¹¹⁵In of atom 10", "neighbours": "O at 2.09, 2.13, 2.14, 2.21, 2.22 and 2.51 Å; nearest metal Zn at 2.89 Å", "from_the_defect_Å": 5.32, "in_the_perfect_film": "O at 2.10, 2.12, 2.15, 2.21, 2.24 and 2.50 Å; nearest metal Ga at 2.91 Å", "moved_from_there_Å": 0.02, "spin_in_s,_p_and_d": {"r²SCAN": "0.003 0.001 0.000", "LAK": "0.003 0.001 0.000", "HSE06": "0.003 0.001 0.000"}, "isotropic_coupling_MHz": {"r²SCAN": 105, "LAK": 75, "HSE06": 85}, "principal_values_MHz": {"r²SCAN": [103, 103, 107], "LAK": [73, 73, 78], "HSE06": [84, 84, 88]}}, {"nucleus": "¹¹⁵In of atom 12", "neighbours": "O at 2.02, 2.08, 2.08 and 2.09 Å; nearest metal Ga at 3.17 Å", "from_the_defect_Å": 6.15, "in_the_perfect_film": "O at 2.01, 2.06, 2.08 and 2.09 Å; nearest metal Ga at 3.19 Å", "moved_from_there_Å": 0.09, "spin_in_s,_p_and_d": {"r²SCAN": "0.001 0.000 0.000", "LAK": "0.001 0.000 0.000", "HSE06": "0.001 0.000 0.000"}, "isotropic_coupling_MHz": {"r²SCAN": 44.3, "LAK": 26.7, "HSE06": 28.2}, "principal_values_MHz": {"r²SCAN": [43.4, 43.5, 46.0], "LAK": [25.9, 25.9, 28.2], "HSE06": [27.4, 27.4, 29.7]}}], "ESR_pattern's_standard_deviation_mT": {"whole": {"r²SCAN": 633.4, "LAK": 676.0, "HSE06": 664.8}, "without_the_nucleus_that_adds_most": {"r²SCAN": 14.3, "LAK": 11.2, "HSE06": 11.5}}, "run_times": ["r²SCAN single point with spin, and hyperfine couplings, in VASP (161 atoms): 2,260 s on 16 vCPUs (AMD EPYC).", "LAK single point with spin, and hyperfine couplings, in VASP (161 atoms): 1,779 s on 16 vCPUs (Intel Xeon).", "HSE06 single point with spin, and hyperfine couplings, in VASP (161 atoms): 2,864 s on 32 vCPUs (Intel Xeon)."]}